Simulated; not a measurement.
{"material": "Ge in Ti", "family": "solutes and basal stacking faults in ruthenium and titanium", "design": {"metal": "Ti", "solute": "Ge"}, "subject": "A solute's effect on the basal stacking fault I₂ of an hcp metal", "method": "The DFT code: r²SCAN with PAW at 420 eV and Gaussian smearing of 0.2 eV, extrapolated to none. Periodic stacks of six basal layers of four atoms, with and without the intrinsic fault I₂, have their atoms relaxed in a fixed cell, on a mesh of 17×17×6 k-points in Ru and 15×15×6 in Ti. A solute's volume comes from the stress in a crystal of 96 atoms, which the learned potential PET-OMat (for Ru) or PET-MAD (for Ti) relaxes first. V, Cr, Mn, Fe and Co are given a starting spin. If that potential finds that a rattle lowers any stack with the solute, all four start from its rattled minima, on a coarser mesh.", "check_against_measurements": {"summary": "No measured slope was found for any hcp metal, so the checks are on others. Five solutes' slopes in Cu and Ag were off by 60% of their size, and the ratio between two pure fcc metals' faults by about 30%. A sixth slope, of Mg in Al (Kritzinger 1967), whose measured change is within its own error, was missed by 36 mJ/m² for each at.%. The one hcp metal with a measured fault, Co, came out with the wrong sign (−75 mJ/m², against 27, Korner 1983), and so isn't offered.", "properties": {"slope of the stacking-fault energy": {"bar": "unchecked", "least_change_taken_as_resolved": "20 mJ/m² per at.%"}}}, "limits": "All is at 0 K. The solute takes the place of a metal atom and lies at random, so it doesn't gather at the fault, and whether it would dissolve or precipitate isn't tested. Each solute has six images of itself two bond lengths away in its layer, with their spins parallel, and the slope is that between 0 and 4.2 at.%. A solute with spin starts from one state in each cell, and no lower one is sought.", "values": [{"property": "volume that one dissolved atom adds", "value": -4.934, "unit": "Å³"}, {"property": "stacking-fault energy of the pure metal", "value": 349.498, "unit": "mJ/m²"}, {"property": "slope of the stacking-fault energy", "value": -28.852, "unit": "mJ/m² per at.%"}], "report": "Ti is hcp here, with a = 2.935 Å, c = 4.637 Å and a bulk modulus of 118 GPa.\nIn the grain, Ge (in place of one Ti, 12 neighbours at 2.82–2.89 Å and the next at 4.16) changes the volume by -4.93 Å³, or -29% of one Ti atom's. The learned potential PET-MAD relaxed that cell, and r²SCAN relaxed it further.\nAt 0 K, the intrinsic stacking fault of pure Ti costs 349.5 mJ/m². With Ge as a quarter of the first, second or third layer from the fault, it costs 149.4, 206.5 or 332.0. Their mean, 229.3, stands for a random solution of 4.2 at.%, at that solution's own volume, so each at.% changes the fault's energy by -28.85 mJ/m².", "cells": [{"cell": "clean grain", "k_mesh": [5, 5, 4], "energy_eV": -240419.26746947475, "stress_GPa": [[-0.0823, -0.0, 0.0], [-0.0, -0.0823, 0.0], [0.0, 0.0, -0.0944]], "total_site_moment_bohr_magnetons": 0.0, "start_made_by": "the ideal lattice", "start_angstrom": {"symbols": ["Ti", "Ti", "Ti", "Ti", "Ti", "Ti", "Ti", "Ti", "Ti", "Ti", "Ti", "Ti", "Ti", "Ti", "Ti", "Ti", "Ti", "Ti", "Ti", "Ti", "Ti", "Ti", "Ti", "Ti", "Ti", "Ti", "Ti", "Ti", "Ti", "Ti", "Ti", "Ti", "Ti", "Ti", "Ti", "Ti", "Ti", "Ti", "Ti", "Ti", "Ti", "Ti", "Ti", "Ti", "Ti", "Ti", "Ti", "Ti", "Ti", "Ti", "Ti", "Ti", "Ti", "Ti", "Ti", "Ti", "Ti", "Ti", "Ti", "Ti", "Ti", "Ti", "Ti", "Ti", "Ti", "Ti", "Ti", "Ti", "Ti", "Ti", "Ti", "Ti", "Ti", "Ti", "Ti", "Ti", "Ti", "Ti", "Ti", "Ti", "Ti", "Ti", "Ti", "Ti", "Ti", "Ti", "Ti", "Ti", "Ti", "Ti", "Ti", "Ti", "Ti", "Ti", "Ti", "Ti"], "cell": [[11.7404, 0.0, 0.0], [-5.8702, 10.167485, 0.0], [0.0, 0.0, 13.9107]], "positions": [[0.0, 0.0, 0.0], [0.0, 1.694581, 2.31845], [0.0, 0.0, 4.6369], [0.0, 1.694581, 6.95535], [0.0, 0.0, 9.2738], [0.0, 1.694581, 11.59225], [-1.46755, 2.541871, 0.0], [-1.46755, 4.236452, 2.31845], [-1.46755, 2.541871, 4.6369], [-1.46755, 4.236452, 6.95535], [-1.46755, 2.541871, 9.2738], [-1.46755, 4.236452, 11.59225], [-2.9351, 5.083742, 0.0], [-2.9351, 6.778323, 2.31845], [-2.9351, 5.083742, 4.6369], [-2.9351, 6.778323, 6.95535], [-2.9351, 5.083742, 9.2738], [-2.9351, 6.778323, 11.59225], [-4.40265, 7.625613, 0.0], [-4.40265, 9.320194, 2.31845], [-4.40265, 7.625613, 4.6369], [-4.40265, 9.320194, 6.95535], [-4.40265, 7.625613, 9.2738], [-4.40265, 9.320194, 11.59225], [2.9351, 0.0, 0.0], [2.9351, 1.694581, 2.31845], [2.9351, 0.0, 4.6369], [2.9351, 1.694581, 6.95535], [2.9351, 0.0, 9.2738], [2.9351, 1.694581, 11.59225], [1.46755, 2.541871, 0.0], [1.46755, 4.236452, 2.31845], [1.46755, 2.541871, 4.6369], [1.46755, 4.236452, 6.95535], [1.46755, 2.541871, 9.2738], [1.46755, 4.236452, 11.59225], [0.0, 5.083742, 0.0], [0.0, 6.778323, 2.31845], [0.0, 5.083742, 4.6369], [0.0, 6.778323, 6.95535], [0.0, 5.083742, 9.2738], [0.0, 6.778323, 11.59225], [-1.46755, 7.625613, 0.0], [-1.46755, 9.320194, 2.31845], [-1.46755, 7.625613, 4.6369], [-1.46755, 9.320194, 6.95535], [-1.46755, 7.625613, 9.2738], [-1.46755, 9.320194, 11.59225], [5.8702, 0.0, 0.0], [5.8702, 1.694581, 2.31845], [5.8702, 0.0, 4.6369], [5.8702, 1.694581, 6.95535], [5.8702, 0.0, 9.2738], [5.8702, 1.694581, 11.59225], [4.40265, 2.541871, 0.0], [4.40265, 4.236452, 2.31845], [4.40265, 2.541871, 4.6369], [4.40265, 4.236452, 6.95535], [4.40265, 2.541871, 9.2738], [4.40265, 4.236452, 11.59225], [2.9351, 5.083742, 0.0], [2.9351, 6.778323, 2.31845], [2.9351, 5.083742, 4.6369], [2.9351, 6.778323, 6.95535], [2.9351, 5.083742, 9.2738], [2.9351, 6.778323, 11.59225], [1.46755, 7.625613, 0.0], [1.46755, 9.320194, 2.31845], [1.46755, 7.625613, 4.6369], [1.46755, 9.320194, 6.95535], [1.46755, 7.625613, 9.2738], [1.46755, 9.320194, 11.59225], [8.8053, 0.0, 0.0], [8.8053, 1.694581, 2.31845], [8.8053, 0.0, 4.6369], [8.8053, 1.694581, 6.95535], [8.8053, 0.0, 9.2738], [8.8053, 1.694581, 11.59225], [7.33775, 2.541871, 0.0], [7.33775, 4.236452, 2.31845], [7.33775, 2.541871, 4.6369], [7.33775, 4.236452, 6.95535], [7.33775, 2.541871, 9.2738], [7.33775, 4.236452, 11.59225], [5.8702, 5.083742, 0.0], [5.8702, 6.778323, 2.31845], [5.8702, 5.083742, 4.6369], [5.8702, 6.778323, 6.95535], [5.8702, 5.083742, 9.2738], [5.8702, 6.778323, 11.59225], [4.40265, 7.625613, 0.0], [4.40265, 9.320194, 2.31845], [4.40265, 7.625613, 4.6369], [4.40265, 9.320194, 6.95535], [4.40265, 7.625613, 9.2738], [4.40265, 9.320194, 11.59225]]}, "relaxed_by_dft_angstrom": {"symbols": ["Ti", "Ti", "Ti", "Ti", "Ti", "Ti", "Ti", "Ti", "Ti", "Ti", "Ti", "Ti", "Ti", "Ti", "Ti", "Ti", "Ti", "Ti", "Ti", "Ti", "Ti", "Ti", "Ti", "Ti", "Ti", "Ti", "Ti", "Ti", "Ti", "Ti", "Ti", "Ti", "Ti", "Ti", "Ti", "Ti", "Ti", "Ti", "Ti", "Ti", "Ti", "Ti", "Ti", "Ti", "Ti", "Ti", "Ti", "Ti", "Ti", "Ti", "Ti", "Ti", "Ti", "Ti", "Ti", "Ti", "Ti", "Ti", "Ti", "Ti", "Ti", "Ti", "Ti", "Ti", "Ti", "Ti", "Ti", "Ti", "Ti", "Ti", "Ti", "Ti", "Ti", "Ti", "Ti", "Ti", "Ti", "Ti", "Ti", "Ti", "Ti", "Ti", "Ti", "Ti", "Ti", "Ti", "Ti", "Ti", "Ti", "Ti", "Ti", "Ti", "Ti", "Ti", "Ti", "Ti"], "cell": [[11.7404, 0.0, 0.0], [-5.8702, 10.167485, 0.0], [0.0, 0.0, 13.9107]], "positions": [[-0.0, -0.0, -0.0], [0.0, 1.694581, 2.31845], [-0.0, -0.0, 4.6369], [0.0, 1.694581, 6.95535], [-0.0, -0.0, 9.2738], [0.0, 1.694581, 11.59225], [-1.46755, 2.541871, -0.0], [-1.46755, 4.236452, 2.31845], [-1.46755, 2.541871, 4.6369], [-1.46755, 4.236452, 6.95535], [-1.46755, 2.541871, 9.2738], [-1.46755, 4.236452, 11.59225], [-2.9351, 5.083742, -0.0], [-2.9351, 6.778323, 2.31845], [-2.9351, 5.083742, 4.6369], [-2.9351, 6.778323, 6.95535], [-2.9351, 5.083742, 9.2738], [-2.9351, 6.778323, 11.59225], [-4.40265, 7.625613, -0.0], [-4.40265, 9.320194, 2.31845], [-4.40265, 7.625613, 4.6369], [-4.40265, 9.320194, 6.95535], [-4.40265, 7.625613, 9.2738], [-4.40265, 9.320194, 11.59225], [2.9351, -0.0, -0.0], [2.9351, 1.694581, 2.31845], [2.9351, -0.0, 4.6369], [2.9351, 1.694581, 6.95535], [2.9351, -0.0, 9.2738], [2.9351, 1.694581, 11.59225], [1.46755, 2.541871, -0.0], [1.46755, 4.236452, 2.31845], [1.46755, 2.541871, 4.6369], [1.46755, 4.236452, 6.95535], [1.46755, 2.541871, 9.2738], [1.46755, 4.236452, 11.59225], [-0.0, 5.083742, -0.0], [-0.0, 6.778323, 2.31845], [-0.0, 5.083742, 4.6369], [-0.0, 6.778323, 6.95535], [-0.0, 5.083742, 9.2738], [-0.0, 6.778323, 11.59225], [-1.46755, 7.625613, -0.0], [-1.46755, 9.320194, 2.31845], [-1.46755, 7.625613, 4.6369], [-1.46755, 9.320194, 6.95535], [-1.46755, 7.625613, 9.2738], [-1.46755, 9.320194, 11.59225], [5.8702, -0.0, -0.0], [5.8702, 1.694581, 2.31845], [5.8702, -0.0, 4.6369], [5.8702, 1.694581, 6.95535], [5.8702, -0.0, 9.2738], [5.8702, 1.694581, 11.59225], [4.40265, 2.541871, -0.0], [4.40265, 4.236452, 2.31845], [4.40265, 2.541871, 4.6369], [4.40265, 4.236452, 6.95535], [4.40265, 2.541871, 9.2738], [4.40265, 4.236452, 11.59225], [2.9351, 5.083742, -0.0], [2.9351, 6.778323, 2.31845], [2.9351, 5.083742, 4.6369], [2.9351, 6.778323, 6.95535], [2.9351, 5.083742, 9.2738], [2.9351, 6.778323, 11.59225], [1.46755, 7.625613, -0.0], [1.46755, 9.320194, 2.31845], [1.46755, 7.625613, 4.6369], [1.46755, 9.320194, 6.95535], [1.46755, 7.625613, 9.2738], [1.46755, 9.320194, 11.59225], [8.8053, -0.0, -0.0], [8.8053, 1.694581, 2.31845], [8.8053, -0.0, 4.6369], [8.8053, 1.694581, 6.95535], [8.8053, -0.0, 9.2738], [8.8053, 1.694581, 11.59225], [7.33775, 2.541871, -0.0], [7.33775, 4.236452, 2.31845], [7.33775, 2.541871, 4.6369], [7.33775, 4.236452, 6.95535], [7.33775, 2.541871, 9.2738], [7.33775, 4.236452, 11.59225], [5.8702, 5.083742, -0.0], [5.8702, 6.778323, 2.31845], [5.8702, 5.083742, 4.6369], [5.8702, 6.778323, 6.95535], [5.8702, 5.083742, 9.2738], [5.8702, 6.778323, 11.59225], [4.40265, 7.625613, -0.0], [4.40265, 9.320194, 2.31845], [4.40265, 7.625613, 4.6369], [4.40265, 9.320194, 6.95535], [4.40265, 7.625613, 9.2738], [4.40265, 9.320194, 11.59225]]}}, {"cell": "grain with one Ge", "site": "in place of one Ti, 12 neighbours at 2.82–2.89 Å and the next at 4.16", "energy_from_the_grain_eV": 0.0, "k_mesh": [5, 5, 4], "energy_eV": -242219.23298825664, "stress_GPa": [[0.2959, -0.0, -0.0], [-0.0, 0.2959, -0.0], [-0.0, -0.0, 0.1965]], "total_site_moment_bohr_magnetons": 0.0, "start_made_by": "relaxation in the learned potential PET-MAD", "start_angstrom": {"symbols": ["Ge", "Ti", "Ti", "Ti", "Ti", "Ti", "Ti", "Ti", "Ti", "Ti", "Ti", "Ti", "Ti", "Ti", "Ti", "Ti", "Ti", "Ti", "Ti", "Ti", "Ti", "Ti", "Ti", "Ti", "Ti", "Ti", "Ti", "Ti", "Ti", "Ti", "Ti", "Ti", "Ti", "Ti", "Ti", "Ti", "Ti", "Ti", "Ti", "Ti", "Ti", "Ti", "Ti", "Ti", "Ti", "Ti", "Ti", "Ti", "Ti", "Ti", "Ti", "Ti", "Ti", "Ti", "Ti", "Ti", "Ti", "Ti", "Ti", "Ti", "Ti", "Ti", "Ti", "Ti", "Ti", "Ti", "Ti", "Ti", "Ti", "Ti", "Ti", "Ti", "Ti", "Ti", "Ti", "Ti", "Ti", "Ti", "Ti", "Ti", "Ti", "Ti", "Ti", "Ti", "Ti", "Ti", "Ti", "Ti", "Ti", "Ti", "Ti", "Ti", "Ti", "Ti", "Ti", "Ti"], "cell": [[11.7404, 0.0, 0.0], [-5.8702, 10.167485, 0.0], [0.0, 0.0, 13.9107]], "positions": [[0.000944, 0.003896, 0.004883], [0.000944, 1.658326, 2.283726], [0.000944, 0.003896, 4.598647], [0.000944, 1.695172, 6.960233], [0.000944, 0.003896, 9.321819], [0.000944, 1.658326, 11.63674], [-1.488343, 2.486941, 0.004883], [-1.45888, 4.223484, 2.314041], [-1.455915, 2.544862, 4.635021], [-1.46638, 4.240387, 6.960233], [-1.455915, 2.544862, 9.285445], [-1.45888, 4.223484, 11.606425], [-2.925917, 5.092395, 0.004883], [-2.944897, 6.797343, 2.314041], [-2.935385, 5.086929, 4.633315], [-2.934009, 6.782396, 6.960233], [-2.935385, 5.086929, 9.287151], [-2.944897, 6.797343, 11.606425], [-4.46352, 7.640098, 0.004883], [-4.436478, 9.344166, 2.283726], [-4.397144, 7.639221, 4.635021], [-4.404568, 9.325743, 6.960233], [-4.397144, 7.639221, 9.285445], [-4.436478, 9.344166, 11.63674], [2.895967, 0.052134, 0.004883], [2.969959, 1.718058, 2.354821], [2.929915, -0.00491, 4.635021], [2.930588, 1.695327, 6.960233], [2.929915, -0.00491, 9.285445], [2.969959, 1.718058, 11.565645], [1.490231, 2.486941, 0.004883], [1.460768, 4.223484, 2.314041], [1.457804, 2.544862, 4.635021], [1.468268, 4.240387, 6.960233], [1.457804, 2.544862, 9.285445], [1.460768, 4.223484, 11.606425], [0.000944, 5.046786, 0.004883], [0.000944, 6.782219, 2.296795], [0.000944, 5.091911, 4.633849], [0.000944, 6.782219, 6.960233], [0.000944, 5.091911, 9.286617], [0.000944, 6.782219, 11.623671], [-1.501985, 7.649936, 0.004883], [-1.485074, 9.325831, 2.314041], [-1.462906, 7.627374, 4.633849], [-1.466685, 9.323875, 6.960233], [-1.462906, 7.627374, 9.286617], [-1.485074, 9.325831, 11.606425], [5.871144, -0.005617, 0.004883], [5.871144, 1.700247, 2.318488], [5.871144, 0.005315, 4.633315], [5.871144, 1.693816, 6.960233], [5.871144, 0.005315, 9.287151], [5.871144, 1.700247, 11.601978], [4.388033, 2.536783, 0.004883], [4.405127, 4.239463, 2.318488], [4.408372, 2.548526, 4.653248], [4.399558, 4.242679, 6.960233], [4.408372, 2.548526, 9.267218], [4.405127, 4.239463, 11.601978], [2.927805, 5.092395, 0.004883], [2.946786, 6.797343, 2.314041], [2.937273, 5.086929, 4.633315], [2.935897, 6.782396, 6.960233], [2.937273, 5.086929, 9.287151], [2.946786, 6.797343, 11.606425], [1.503873, 7.649936, 0.004883], [1.486962, 9.325831, 2.314041], [1.464794, 7.627374, 4.633849], [1.468574, 9.323875, 6.960233], [1.464794, 7.627374, 9.286617], [1.486962, 9.325831, 11.606425], [8.846321, 0.052134, 0.004883], [8.772329, 1.718058, 2.354821], [8.812373, -0.00491, 4.635021], [8.8117, 1.695327, 6.960233], [8.812373, -0.00491, 9.285445], [8.772329, 1.718058, 11.565645], [7.354255, 2.536783, 0.004883], [7.337161, 4.239463, 2.318488], [7.333916, 2.548526, 4.653248], [7.342731, 4.242679, 6.960233], [7.333916, 2.548526, 9.267218], [7.337161, 4.239463, 11.601978], [5.871144, 5.105606, 0.004883], [5.871144, 6.743057, 2.354821], [5.871144, 5.082121, 4.653248], [5.871144, 6.78852, 6.960233], [5.871144, 5.082121, 9.267218], [5.871144, 6.743057, 11.565645], [4.465408, 7.640098, 0.004883], [4.438366, 9.344166, 2.283726], [4.399033, 7.639221, 4.635021], [4.406457, 9.325743, 6.960233], [4.399033, 7.639221, 9.285445], [4.438366, 9.344166, 11.63674]]}, "relaxed_by_dft_angstrom": {"symbols": ["Ge", "Ti", "Ti", "Ti", "Ti", "Ti", "Ti", "Ti", "Ti", "Ti", "Ti", "Ti", "Ti", "Ti", "Ti", "Ti", "Ti", "Ti", "Ti", "Ti", "Ti", "Ti", "Ti", "Ti", "Ti", "Ti", "Ti", "Ti", "Ti", "Ti", "Ti", "Ti", "Ti", "Ti", "Ti", "Ti", "Ti", "Ti", "Ti", "Ti", "Ti", "Ti", "Ti", "Ti", "Ti", "Ti", "Ti", "Ti", "Ti", "Ti", "Ti", "Ti", "Ti", "Ti", "Ti", "Ti", "Ti", "Ti", "Ti", "Ti", "Ti", "Ti", "Ti", "Ti", "Ti", "Ti", "Ti", "Ti", "Ti", "Ti", "Ti", "Ti", "Ti", "Ti", "Ti", "Ti", "Ti", "Ti", "Ti", "Ti", "Ti", "Ti", "Ti", "Ti", "Ti", "Ti", "Ti", "Ti", "Ti", "Ti", "Ti", "Ti", "Ti", "Ti", "Ti", "Ti"], "cell": [[11.7404, 0.0, 0.0], [-5.8702, 10.167485, 0.0], [0.0, 0.0, 13.9107]], "positions": [[0.000944, 0.003896, 0.004883], [0.000944, 1.650243, 2.298786], [0.000944, 0.003896, 4.621273], [0.000944, 1.703842, 6.960233], [0.000944, 0.003896, 9.299193], [0.000944, 1.650243, 11.62168], [-1.472929, 2.490718, 0.004883], [-1.460722, 4.225957, 2.314599], [-1.454764, 2.544921, 4.632339], [-1.47137, 4.242262, 6.960233], [-1.454764, 2.544921, 9.288127], [-1.460722, 4.225957, 11.605867], [-2.936698, 5.086171, 0.004883], [-2.943677, 6.79451, 2.314599], [-2.935682, 5.086757, 4.630146], [-2.93488, 6.777136, 6.960233], [-2.935682, 5.086757, 9.29032], [-2.943677, 6.79451, 11.605867], [-4.452542, 7.651558, 0.004883], [-4.443478, 9.348208, 2.298786], [-4.396518, 7.640188, 4.632339], [-4.397059, 9.321408, 6.960233], [-4.396518, 7.640188, 9.288127], [-4.443478, 9.348208, 11.62168], [2.891531, 0.036897, 0.004883], [2.978125, 1.722772, 2.352883], [2.929391, -0.005936, 4.632339], [2.921395, 1.690019, 6.960233], [2.929391, -0.005936, 9.288127], [2.978125, 1.722772, 11.567583], [1.474817, 2.490718, 0.004883], [1.462611, 4.225957, 2.314599], [1.456653, 2.544921, 4.632339], [1.473258, 4.242262, 6.960233], [1.456653, 2.544921, 9.288127], [1.462611, 4.225957, 11.605867], [0.000944, 5.071121, 0.004883], [0.000944, 6.782219, 2.302787], [0.000944, 5.093475, 4.63868], [0.000944, 6.782219, 6.960233], [0.000944, 5.093475, 9.281786], [0.000944, 6.782219, 11.617679], [-1.48091, 7.637768, 0.004883], [-1.482011, 9.326191, 2.314599], [-1.461551, 7.626591, 4.63868], [-1.462566, 9.327259, 6.960233], [-1.461551, 7.626591, 9.281786], [-1.482011, 9.326191, 11.605867], [5.871144, 0.006832, 0.004883], [5.871144, 1.711169, 2.327217], [5.871144, 0.005659, 4.630146], [5.871144, 1.690183, 6.960233], [5.871144, 0.005659, 9.29032], [5.871144, 1.711169, 11.593249], [4.409313, 2.549069, 0.004883], [4.414585, 4.234002, 2.327217], [4.408056, 2.548344, 4.657089], [4.396411, 4.244495, 6.960233], [4.408056, 2.548344, 9.263377], [4.414585, 4.234002, 11.593249], [2.938587, 5.086171, 0.004883], [2.945565, 6.79451, 2.314599], [2.937571, 5.086757, 4.630146], [2.936768, 6.777136, 6.960233], [2.937571, 5.086757, 9.29032], [2.945565, 6.79451, 11.605867], [1.482799, 7.637768, 0.004883], [1.483899, 9.326191, 2.314599], [1.463439, 7.626591, 4.63868], [1.464454, 9.327259, 6.960233], [1.463439, 7.626591, 9.281786], [1.483899, 9.326191, 11.605867], [8.850757, 0.036897, 0.004883], [8.764163, 1.722772, 2.352883], [8.812898, -0.005936, 4.632339], [8.820894, 1.690019, 6.960233], [8.812898, -0.005936, 9.288127], [8.764163, 1.722772, 11.567583], [7.332975, 2.549069, 0.004883], [7.327703, 4.234002, 2.327217], [7.334232, 2.548344, 4.657089], [7.345877, 4.244495, 6.960233], [7.334232, 2.548344, 9.263377], [7.327703, 4.234002, 11.593249], [5.871144, 5.081035, 0.004883], [5.871144, 6.733628, 2.352883], [5.871144, 5.082486, 4.657089], [5.871144, 6.799135, 6.960233], [5.871144, 5.082486, 9.263377], [5.871144, 6.733628, 11.567583], [4.45443, 7.651558, 0.004883], [4.445366, 9.348208, 2.298786], [4.398406, 7.640188, 4.632339], [4.398947, 9.321408, 6.960233], [4.398406, 7.640188, 9.288127], [4.445366, 9.348208, 11.62168]]}}, {"cell": "close-packed stack, pure, with no fault", "k_mesh": [15, 15, 6], "energy_eV": -60104.81700104462, "stress_GPa": [[-0.0911, -0.0, 0.0], [-0.0, -0.0911, 0.0], [0.0, 0.0, -0.0926]], "total_site_moment_bohr_magnetons": 0.0, "start_made_by": "the ideal lattice", "start_angstrom": {"symbols": ["Ti", "Ti", "Ti", "Ti", "Ti", "Ti", "Ti", "Ti", "Ti", "Ti", "Ti", "Ti", "Ti", "Ti", "Ti", "Ti", "Ti", "Ti", "Ti", "Ti", "Ti", "Ti", "Ti", "Ti"], "cell": [[5.87, 0.0, 0.0], [2.935, 5.083569, 0.0], [0.0, 0.0, 13.911]], "positions": [[0.0, 0.0, 0.0], [7.3375, 4.236308, 2.3185], [1.4675, 2.541785, 0.0], [5.87, 1.694523, 2.3185], [2.935, 0.0, 0.0], [4.4025, 4.236308, 2.3185], [4.4025, 2.541785, 0.0], [2.935, 1.694523, 2.3185], [0.0, 0.0, 4.637], [7.3375, 4.236308, 6.9555], [1.4675, 2.541785, 4.637], [5.87, 1.694523, 6.9555], [2.935, 0.0, 4.637], [4.4025, 4.236308, 6.9555], [4.4025, 2.541785, 4.637], [2.935, 1.694523, 6.9555], [0.0, 0.0, 9.274], [7.3375, 4.236308, 11.5925], [1.4675, 2.541785, 9.274], [5.87, 1.694523, 11.5925], [2.935, 0.0, 9.274], [4.4025, 4.236308, 11.5925], [4.4025, 2.541785, 9.274], [2.935, 1.694523, 11.5925]]}, "relaxed_by_dft_angstrom": {"symbols": ["Ti", "Ti", "Ti", "Ti", "Ti", "Ti", "Ti", "Ti", "Ti", "Ti", "Ti", "Ti", "Ti", "Ti", "Ti", "Ti", "Ti", "Ti", "Ti", "Ti", "Ti", "Ti", "Ti", "Ti"], "cell": [[5.87, 0.0, 0.0], [2.935, 5.083569, 0.0], [0.0, 0.0, 13.911]], "positions": [[-0.0, 0.0, 0.0], [7.3375, 4.236308, 2.3185], [1.4675, 2.541785, 0.0], [5.87, 1.694523, 2.3185], [2.935, 0.0, 0.0], [4.4025, 4.236308, 2.3185], [4.4025, 2.541785, 0.0], [2.935, 1.694523, 2.3185], [-0.0, 0.0, 4.637], [7.3375, 4.236308, 6.9555], [1.4675, 2.541785, 4.637], [5.87, 1.694523, 6.9555], [2.935, 0.0, 4.637], [4.4025, 4.236308, 6.9555], [4.4025, 2.541785, 4.637], [2.935, 1.694523, 6.9555], [-0.0, 0.0, 9.274], [7.3375, 4.236308, 11.5925], [1.4675, 2.541785, 9.274], [5.87, 1.694523, 11.5925], [2.935, 0.0, 9.274], [4.4025, 4.236308, 11.5925], [4.4025, 2.541785, 9.274], [2.935, 1.694523, 11.5925]]}}, {"cell": "close-packed stack, pure, with a fault", "k_mesh": [15, 15, 6], "energy_eV": -60104.166062664975, "stress_GPa": [[0.0061, 0.0, -0.0003], [0.0, 0.0061, 0.0002], [-0.0003, 0.0002, -1.2946]], "total_site_moment_bohr_magnetons": 0.0, "start_made_by": "the ideal lattice", "start_angstrom": {"symbols": ["Ti", "Ti", "Ti", "Ti", "Ti", "Ti", "Ti", "Ti", "Ti", "Ti", "Ti", "Ti", "Ti", "Ti", "Ti", "Ti", "Ti", "Ti", "Ti", "Ti", "Ti", "Ti", "Ti", "Ti"], "cell": [[5.87, 0.0, 0.0], [2.935, 5.083569, 0.0], [-1.4675, 0.847262, 13.911]], "positions": [[0.0, 0.0, 0.0], [7.3375, 4.236308, 2.3185], [1.4675, 2.541785, 0.0], [5.87, 1.694523, 2.3185], [2.935, 0.0, 0.0], [4.4025, 4.236308, 2.3185], [4.4025, 2.541785, 0.0], [2.935, 1.694523, 2.3185], [2.935, 5.083569, 4.637], [1.4675, 4.236308, 6.9555], [1.4675, 2.541785, 4.637], [-0.0, 1.694523, 6.9555], [5.87, 5.083569, 4.637], [4.4025, 4.236308, 6.9555], [4.4025, 2.541785, 4.637], [2.935, 1.694523, 6.9555], [2.935, 5.083569, 9.274], [1.4675, 4.236308, 11.5925], [1.4675, 2.541785, 9.274], [-0.0, 1.694523, 11.5925], [5.87, 5.083569, 9.274], [4.4025, 4.236308, 11.5925], [4.4025, 2.541785, 9.274], [2.935, 1.694523, 11.5925]]}, "relaxed_by_dft_angstrom": {"symbols": ["Ti", "Ti", "Ti", "Ti", "Ti", "Ti", "Ti", "Ti", "Ti", "Ti", "Ti", "Ti", "Ti", "Ti", "Ti", "Ti", "Ti", "Ti", "Ti", "Ti", "Ti", "Ti", "Ti", "Ti"], "cell": [[5.87, 0.0, 0.0], [2.935, 5.083569, 0.0], [-1.4675, 0.847262, 13.911]], "positions": [[0.000113, -6.5e-05, 0.008602], [7.337815, 4.236126, 2.331054], [1.467613, 2.541719, 0.008602], [5.870315, 1.694342, 2.331054], [2.935113, -6.5e-05, 0.008602], [4.402815, 4.236126, 2.331054], [4.402613, 2.541719, 0.008602], [2.935315, 1.694342, 2.331054], [2.935317, 5.083386, 4.650367], [1.467183, 4.236491, 6.942133], [1.467817, 2.541601, 4.650367], [-0.000317, 1.694707, 6.942133], [5.870317, 5.083386, 4.650367], [4.402183, 4.236491, 6.942133], [4.402817, 2.541601, 4.650367], [2.934683, 1.694707, 6.942133], [2.934685, 5.083751, 9.261446], [1.467387, 4.236373, 11.583898], [1.467185, 2.541966, 9.261446], [-0.000113, 1.694589, 11.583898], [5.869685, 5.083751, 9.261446], [4.402387, 4.236373, 11.583898], [4.402185, 2.541966, 9.261446], [2.934887, 1.694589, 11.583898]]}}, {"cell": "close-packed stack, one Ge, with no fault", "k_mesh": [15, 15, 6], "energy_eV": -61904.749901657146, "stress_GPa": [[-0.011, -0.0, -0.0], [-0.0, -0.011, 0.0], [-0.0, 0.0, -0.3601]], "total_site_moment_bohr_magnetons": 0.0, "start_made_by": "the ideal lattice", "start_angstrom": {"symbols": ["Ge", "Ti", "Ti", "Ti", "Ti", "Ti", "Ti", "Ti", "Ti", "Ti", "Ti", "Ti", "Ti", "Ti", "Ti", "Ti", "Ti", "Ti", "Ti", "Ti", "Ti", "Ti", "Ti", "Ti"], "cell": [[5.846, 0.0, 0.0], [2.923, 5.062785, 0.0], [0.0, 0.0, 13.854]], "positions": [[0.0, 0.0, 0.0], [7.3075, 4.218987, 2.309], [1.4615, 2.531392, 0.0], [5.846, 1.687595, 2.309], [2.923, 0.0, 0.0], [4.3845, 4.218987, 2.309], [4.3845, 2.531392, 0.0], [2.923, 1.687595, 2.309], [0.0, 0.0, 4.618], [7.3075, 4.218987, 6.927], [1.4615, 2.531392, 4.618], [5.846, 1.687595, 6.927], [2.923, 0.0, 4.618], [4.3845, 4.218987, 6.927], [4.3845, 2.531392, 4.618], [2.923, 1.687595, 6.927], [0.0, 0.0, 9.236], [7.3075, 4.218987, 11.545], [1.4615, 2.531392, 9.236], [5.846, 1.687595, 11.545], [2.923, 0.0, 9.236], [4.3845, 4.218987, 11.545], [4.3845, 2.531392, 9.236], [2.923, 1.687595, 11.545]]}, "relaxed_by_dft_angstrom": {"symbols": ["Ge", "Ti", "Ti", "Ti", "Ti", "Ti", "Ti", "Ti", "Ti", "Ti", "Ti", "Ti", "Ti", "Ti", "Ti", "Ti", "Ti", "Ti", "Ti", "Ti", "Ti", "Ti", "Ti", "Ti"], "cell": [[5.846, 0.0, 0.0], [2.923, 5.062785, 0.0], [0.0, 0.0, 13.854]], "positions": [[0.0, -0.0, 0.0], [7.326881, 4.230177, 2.263534], [1.501203, 2.508469, -0.0], [5.846, 1.665216, 2.263534], [2.923, 0.045845, 0.0], [4.365119, 4.230177, 2.263534], [4.344797, 2.508469, 0.0], [2.923, 1.687595, 2.39092], [0.0, -0.0, 4.553826], [7.314588, 4.22308, 6.927], [1.443275, 2.541914, 4.611609], [5.846, 1.67941, 6.927], [2.923, -0.021044, 4.611609], [4.377412, 4.22308, 6.927], [4.402725, 2.541914, 4.611609], [2.923, 1.687595, 6.927], [0.0, -0.0, 9.300174], [7.326881, 4.230177, 11.590466], [1.443275, 2.541914, 9.242391], [5.846, 1.665216, 11.590466], [2.923, -0.021044, 9.242391], [4.365119, 4.230177, 11.590466], [4.402725, 2.541914, 9.242391], [2.923, 1.687595, 11.46308]]}}, {"cell": "close-packed stack, one Ge in layer 1 from a fault", "k_mesh": [15, 15, 6], "energy_eV": -61904.47396655507, "stress_GPa": [[0.5074, 0.0143, -0.0233], [0.0143, 0.5239, 0.0134], [-0.0233, 0.0134, -1.5339]], "total_site_moment_bohr_magnetons": 0.0, "start_made_by": "the ideal lattice", "start_angstrom": {"symbols": ["Ge", "Ti", "Ti", "Ti", "Ti", "Ti", "Ti", "Ti", "Ti", "Ti", "Ti", "Ti", "Ti", "Ti", "Ti", "Ti", "Ti", "Ti", "Ti", "Ti", "Ti", "Ti", "Ti", "Ti"], "cell": [[5.846, 0.0, 0.0], [2.923, 5.062785, 0.0], [-1.4615, 0.843797, 13.854]], "positions": [[0.0, 0.0, 0.0], [7.3075, 4.218987, 2.309], [1.4615, 2.531392, 0.0], [5.846, 1.687595, 2.309], [2.923, 0.0, 0.0], [4.3845, 4.218987, 2.309], [4.3845, 2.531392, 0.0], [2.923, 1.687595, 2.309], [2.923, 5.062785, 4.618], [1.4615, 4.218987, 6.927], [1.4615, 2.531392, 4.618], [-0.0, 1.687595, 6.927], [5.846, 5.062785, 4.618], [4.3845, 4.218987, 6.927], [4.3845, 2.531392, 4.618], [2.923, 1.687595, 6.927], [2.923, 5.062785, 9.236], [1.4615, 4.218987, 11.545], [1.4615, 2.531392, 9.236], [0.0, 1.687595, 11.545], [5.846, 5.062785, 9.236], [4.3845, 4.218987, 11.545], [4.3845, 2.531392, 9.236], [2.923, 1.687595, 11.545]]}, "relaxed_by_dft_angstrom": {"symbols": ["Ge", "Ti", "Ti", "Ti", "Ti", "Ti", "Ti", "Ti", "Ti", "Ti", "Ti", "Ti", "Ti", "Ti", "Ti", "Ti", "Ti", "Ti", "Ti", "Ti", "Ti", "Ti", "Ti", "Ti"], "cell": [[5.846, 0.0, 0.0], [2.923, 5.062785, 0.0], [-1.4615, 0.843797, 13.854]], "positions": [[-0.00076, 0.000439, -0.025288], [7.331247, 4.229973, 2.270704], [1.477537, 2.522133, 0.028966], [5.84836, 1.661537, 2.270704], [2.922256, 0.015654, 0.027665], [4.361098, 4.232498, 2.262501], [4.370571, 2.52421, 0.027665], [2.922384, 1.687951, 2.438031], [2.923938, 5.062243, 4.546395], [1.467119, 4.219994, 6.913219], [1.444148, 2.54141, 4.637366], [0.001938, 1.682225, 6.913219], [5.846138, 5.042478, 4.624304], [4.379727, 4.221743, 6.87929], [4.402155, 2.541426, 4.624304], [2.919957, 1.689351, 6.943797], [2.903976, 5.073768, 9.226145], [1.46154, 4.22559, 11.5825], [1.461755, 2.531245, 9.303464], [-0.005698, 1.684259, 11.5825], [5.867345, 5.076278, 9.234825], [4.382982, 4.219864, 11.401358], [4.383487, 2.506161, 9.234825], [2.924802, 1.686554, 11.59154]]}}, {"cell": "close-packed stack, one Ge in layer 2 from a fault", "k_mesh": [15, 15, 6], "energy_eV": -61904.36840972386, "stress_GPa": [[0.1965, 0.0014, 0.0013], [0.0014, 0.1981, -0.0007], [0.0013, -0.0007, -1.3418]], "total_site_moment_bohr_magnetons": 0.0, "start_made_by": "the ideal lattice", "start_angstrom": {"symbols": ["Ti", "Ge", "Ti", "Ti", "Ti", "Ti", "Ti", "Ti", "Ti", "Ti", "Ti", "Ti", "Ti", "Ti", "Ti", "Ti", "Ti", "Ti", "Ti", "Ti", "Ti", "Ti", "Ti", "Ti"], "cell": [[5.846, 0.0, 0.0], [2.923, 5.062785, 0.0], [-1.4615, 0.843797, 13.854]], "positions": [[0.0, 0.0, 0.0], [7.3075, 4.218987, 2.309], [1.4615, 2.531392, 0.0], [5.846, 1.687595, 2.309], [2.923, 0.0, 0.0], [4.3845, 4.218987, 2.309], [4.3845, 2.531392, 0.0], [2.923, 1.687595, 2.309], [2.923, 5.062785, 4.618], [1.4615, 4.218987, 6.927], [1.4615, 2.531392, 4.618], [-0.0, 1.687595, 6.927], [5.846, 5.062785, 4.618], [4.3845, 4.218987, 6.927], [4.3845, 2.531392, 4.618], [2.923, 1.687595, 6.927], [2.923, 5.062785, 9.236], [1.4615, 4.218987, 11.545], [1.4615, 2.531392, 9.236], [0.0, 1.687595, 11.545], [5.846, 5.062785, 9.236], [4.3845, 4.218987, 11.545], [4.3845, 2.531392, 9.236], [2.923, 1.687595, 11.545]]}, "relaxed_by_dft_angstrom": {"symbols": ["Ti", "Ge", "Ti", "Ti", "Ti", "Ti", "Ti", "Ti", "Ti", "Ti", "Ti", "Ti", "Ti", "Ti", "Ti", "Ti", "Ti", "Ti", "Ti", "Ti", "Ti", "Ti", "Ti", "Ti"], "cell": [[5.846, 0.0, 0.0], [2.923, 5.062785, 0.0], [-1.4615, 0.843797, 13.854]], "positions": [[-0.013493, -0.008461, 0.052507], [7.308486, 4.218418, 2.294372], [1.462081, 2.547309, 0.052507], [5.803176, 1.712319, 2.33453], [2.938157, -0.008751, 0.051778], [4.385547, 4.169112, 2.331738], [4.383536, 2.531949, -0.081664], [2.966717, 1.711626, 2.331738], [2.898849, 5.050707, 4.578814], [1.463249, 4.217977, 6.848249], [1.459884, 2.558346, 4.578814], [0.017266, 1.677626, 6.921998], [5.868389, 5.049859, 4.574517], [4.380835, 4.237112, 6.906933], [4.384737, 2.531256, 4.706819], [2.905471, 1.681706, 6.906933], [2.918648, 5.070123, 9.225893], [1.441786, 4.230369, 11.533833], [1.452969, 2.531492, 9.225893], [-0.000295, 1.687765, 11.639928], [5.848711, 5.06122, 9.200659], [4.403672, 4.227316, 11.540178], [4.394247, 2.525764, 9.242854], [2.925373, 1.666826, 11.540178]]}}, {"cell": "close-packed stack, one Ge in layer 3 from a fault", "k_mesh": [15, 15, 6], "energy_eV": -61904.13667427556, "stress_GPa": [[0.1374, -0.0037, -0.0108], [-0.0037, 0.1332, 0.0062], [-0.0108, 0.0062, -1.5791]], "total_site_moment_bohr_magnetons": 0.0, "start_made_by": "the ideal lattice", "start_angstrom": {"symbols": ["Ti", "Ti", "Ti", "Ti", "Ti", "Ti", "Ti", "Ti", "Ge", "Ti", "Ti", "Ti", "Ti", "Ti", "Ti", "Ti", "Ti", "Ti", "Ti", "Ti", "Ti", "Ti", "Ti", "Ti"], "cell": [[5.846, 0.0, 0.0], [2.923, 5.062785, 0.0], [-1.4615, 0.843797, 13.854]], "positions": [[0.0, 0.0, 0.0], [7.3075, 4.218987, 2.309], [1.4615, 2.531392, 0.0], [5.846, 1.687595, 2.309], [2.923, 0.0, 0.0], [4.3845, 4.218987, 2.309], [4.3845, 2.531392, 0.0], [2.923, 1.687595, 2.309], [2.923, 5.062785, 4.618], [1.4615, 4.218987, 6.927], [1.4615, 2.531392, 4.618], [-0.0, 1.687595, 6.927], [5.846, 5.062785, 4.618], [4.3845, 4.218987, 6.927], [4.3845, 2.531392, 4.618], [2.923, 1.687595, 6.927], [2.923, 5.062785, 9.236], [1.4615, 4.218987, 11.545], [1.4615, 2.531392, 9.236], [0.0, 1.687595, 11.545], [5.846, 5.062785, 9.236], [4.3845, 4.218987, 11.545], [4.3845, 2.531392, 9.236], [2.923, 1.687595, 11.545]]}, "relaxed_by_dft_angstrom": {"symbols": ["Ti", "Ti", "Ti", "Ti", "Ti", "Ti", "Ti", "Ti", "Ge", "Ti", "Ti", "Ti", "Ti", "Ti", "Ti", "Ti", "Ti", "Ti", "Ti", "Ti", "Ti", "Ti", "Ti", "Ti"], "cell": [[5.846, 0.0, 0.0], [2.923, 5.062785, 0.0], [-1.4615, 0.843797, 13.854]], "positions": [[-8.9e-05, 5.1e-05, 0.084238], [7.329444, 4.228887, 2.367377], [1.443005, 2.542071, 0.004307], [5.848399, 1.663642, 2.367377], [2.923266, -0.021215, 0.009726], [4.363362, 4.231192, 2.368179], [4.403006, 2.541769, 0.009726], [2.921152, 1.688662, 2.237142], [2.921011, 5.063933, 4.617431], [1.483311, 4.228478, 6.870731], [1.501149, 2.508501, 4.63045], [0.002686, 1.663961, 6.870731], [5.845271, 5.108566, 4.62955], [4.363453, 4.231139, 6.865838], [4.344488, 2.509132, 4.62955], [2.921316, 1.688567, 7.001933], [2.919629, 5.064731, 9.15701], [1.466424, 4.22958, 11.53946], [1.442099, 2.542593, 9.229631], [-0.006712, 1.678034, 11.53946], [5.850102, 5.044022, 9.218751], [4.379956, 4.22161, 11.506086], [4.4028, 2.537221, 9.218751], [2.929474, 1.683857, 11.566565]]}}], "run_times": ["r²SCAN lattice constants in the DFT code (2 atoms): 86 s on 16 vCPUs (Intel Xeon).", "r²SCAN equation of state in the DFT code (2 atoms): 23 s on 16 vCPUs (Intel Xeon).", "vibrations with the learned potential PET-MAD (96 atoms): 45 s on 16 vCPUs (AMD EPYC).", "search for sites, and vibrations, with the learned potential PET-MAD (96 atoms): 92 s on 16 vCPUs (AMD EPYC).", "r²SCAN relaxation, 4 runs (24 to 96 atoms): 23 to 904 s each on 16 vCPUs (AMD EPYC, Intel Xeon).", "r²SCAN relaxation, 4 runs (24 atoms): 325 to 1,065 s each on 60 vCPUs (AMD EPYC).", "search for states of lower symmetry with the learned potential PET-MAD (24 atoms): 22 s on 16 vCPUs (AMD EPYC)."]}